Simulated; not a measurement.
{"formula": "CsFeZrSe3", "space_group": "P2_1/m", "property": "electric field gradients and quadrupole couplings", "method": {"name": "r²SCAN+rVV10", "program": "dft", "known_error": "In our tests on 74 crystals, none a known magnet or with a U, 83 quadrupole couplings lay typically 10% from the measured ones, but small ones can be far off, and in four salts with nearly degenerate d orbitals Fe's Mössbauer splittings were mostly 1.6 to 3 times too large."}, "notes": ["The gradients are for atoms at rest. Vzz is the tensor's principal value of largest size. A coupling is the size of eQVzz/h, for the isotope's tabulated quadrupole moment Q (Stone, IAEA, INDC(NDS)-0833, 2021). A site's number counts its element's sites in the structure's order.", "The gradients are those of the magnetic state, whose order, uneven filling of the orbitals or slight distortion can give a site a gradient or an asymmetry that the structure's symmetry forbids. Where it makes a site's atoms differ, the largest is given. An NQR line leaves out the hyperfine field of that order, which would split it.", "The remaining notes are on the crystal's structure and ground state.", "r²SCAN's large moments can open a gap in a chalcogenide or pnictide of Fe, Co or Ni that is really a metal, as FeSe is, though a real gap may also be over twice as wide.", "r²SCAN+rVV10 can choose the wrong magnetic order, or give one to a crystal that really has none.", "r²SCAN puts the magnetic metals Cr, Fe and Co too low in energy beside many of their compounds, so this crystal's energy above the hull may be too high."], "structure": {"cell": {"a": 9.331, "b": 3.905, "c": 10.079, "beta": 116.43}, "sites": [["Cs", "2e", 0.2418, 0.25, 0.2583], ["Fe", "2e", 0.0954, 0.25, 0.6175], ["Zr", "2e", 0.6941, 0.25, 0.1578], ["Se", "2e", 0.1185, 0.25, 0.867], ["Se", "2e", 0.5171, 0.25, 0.8529], ["Se", "2e", 0.7987, 0.25, 0.4587]], "relaxed_in": "r²SCAN+rVV10", "starting_structure": "a calculated one from the Alexandria database"}, "values": {"sites": {"Cs": {"Vzz_1e21_V_per_m2": -8.97, "asymmetry": 0.5, "Vzz_axis": "at 34° to its shortest bond (to Se)", "isotope": "133Cs", "quadrupole_coupling_size_MHz": 0.744, "highest_NQR_line_MHz": 0.155}, "Fe": {"Vzz_1e21_V_per_m2": -8.36, "asymmetry": 0.33}, "Zr": {"Vzz_1e21_V_per_m2": 2.03, "asymmetry": 0.44, "isotope": "91Zr", "quadrupole_coupling_size_MHz": 8.63, "highest_NQR_line_MHz": 2.5}, "Se1": {"Vzz_1e21_V_per_m2": 8.54, "asymmetry": 0.36}, "Se2": {"Vzz_1e21_V_per_m2": -3.2, "asymmetry": 0.53}, "Se3": {"Vzz_1e21_V_per_m2": -4.54, "asymmetry": 0.27}}}, "ground_state": {"method": "r²SCAN+rVV10", "program": "dft", "energy_above_hull_meV_per_atom": 15, "magnetic_order": "antiferromagnetic"}, "run_times": {"this_property": ["r²SCAN+rVV10 single point with electric field gradients (24 atoms, 64 k-points, spin-polarised): 3.9 min on 16 vCPUs (Intel Xeon)."]}}